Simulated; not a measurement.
{"formula": "Sr5Ca3Mn7FeO24", "space_group": "Cm", "property": "band gap", "method": {"name": "HSE06, without phonons or spin–orbit coupling", "program": "dft", "known_error": "In our tests HSE06 and r²SCAN disagreed on which magnets are half-metals, as on Co₂MnSi and Co₂FeSi, and we have no test of one spin's gap against measurement."}, "notes": ["HSE06 exaggerates a metal's splitting of the spins, and can make a half-metal of one that really has no such gap, or no moments.", "The calculation keeps the crystal's symmetry, so it could miss a gap that needs orbitals or charges to order, or atoms to pair.", "The remaining notes are on the crystal's structure and ground state.", "r²SCAN+U can choose the wrong magnetic order, or give one to a crystal that really has none."], "caution": "The crystal's structure or ground state is in some doubt; see the notes after the results.", "structure": {"cell": {"a": 10.755, "b": 10.678, "c": 7.537, "beta": 90}, "sites": [["Sr", "2a", 0.0008, 0, 0], ["Sr", "2a", 0.0001, 0, 0.4998], ["Sr", "2a", 0.5, 0, 0], ["Sr", "4b", 0.2483, 0.2508, 0.0001], ["Ca", "2a", 0.4973, 0, 0.4992], ["Ca", "4b", 0.2497, 0.2497, 0.4996], ["Mn", "2a", 0.2501, 0, 0.2529], ["Mn", "2a", 0.7478, 0, 0.2531], ["Mn", "2a", 0.7477, 0, 0.7467], ["Mn", "4b", 0.4997, 0.249, 0.2531], ["Mn", "4b", 0.4996, 0.2489, 0.747], ["Fe", "2a", 0.25, 0, 0.747], ["O", "2a", 0.2675, 0, 0.0009], ["O", "2a", 0.2306, 0, 0.4985], ["O", "2a", 0.7202, 0, 0.4999], ["O", "2a", 0.7695, 0, 0], ["O", "4b", 0.124, 0.1259, 0.7649], ["O", "4b", 0.1234, 0.3756, 0.2295], ["O", "4b", 0.1235, 0.3756, 0.77], ["O", "4b", 0.1245, 0.1254, 0.2337], ["O", "4b", 0.3709, 0.3721, 0.2786], ["O", "4b", 0.3708, 0.3722, 0.7215], ["O", "4b", 0.375, 0.1247, 0.2801], ["O", "4b", 0.3756, 0.1252, 0.7194], ["O", "4b", 0.5273, 0.2461, 0.4994], ["O", "4b", 0.4802, 0.2508, 0.0001]], "relaxed_in": "r²SCAN+U (U = 1.7 eV on Mn and 2.5 eV on Fe)", "starting_structure": "a calculated one from the Materials Project"}, "values": {"band_gap_eV": 0.0, "gap_of_one_spin_eV": 2.06, "sizes_of_the_largest_moments_within_atomic_spheres_μB": {"Fe": 3.45, "Mn": 2.66}}, "ground_state": {"method": "r²SCAN+U", "program": "dft", "energy_above_hull_meV_per_atom": 43, "band_gap_eV": 0.0, "magnetic_order": "ferrimagnetic"}, "notes_on_the_results": {"notes": ["It is a half-metal in HSE06: the minority spin has a gap of 2.06 eV, with the Fermi level about 0.5 eV above the gap's lower edge.", "In r²SCAN+U it isn't a half-metal.", "The remaining notes are on the crystal's structure and ground state.", "The crystal comes out as a metal with its U, which suits insulators: a U favours moments, and an order of charges or orbitals that would open a gap can be missed."]}, "run_times": {"this_property": ["HSE06 single point with band energies, 2 runs (40 atoms, 32 k-points, bands at 4 k-points, spin-polarised): 5.2 to 6.1 min each on 32 vCPUs (Intel Xeon).", "PBEsol+U single point, 6 runs (40 atoms, 8 k-points, spin-polarised): 31 to 56 s each on 4 vCPUs (Intel Xeon), summing to 4.2 min.", "PBEsol+U search for the lowest filling of the orbitals (40 atoms, 8 k-points, spin-polarised, light settings): 56 s on 4 vCPUs (Intel Xeon).", "Together these used 6.4 vCPU-hours."]}}